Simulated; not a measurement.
{"formula": "Au2SnF8", "space_group": "P-1", "property": "lattice thermal conductivity", "of": {"temperature_K": 300}, "method": {"name": "the phonons' Boltzmann equation with three-phonon, four-phonon and isotope scattering, and wave-like tunnelling between branches, on forces from r²SCAN+rVV10", "program": "The DFT code, phono3py 4.13 and FourPhonon 1.3, with our own scripts for the force constants", "known_error": "In our test of r²SCAN+rVV10 near 300 K on 14 crystals of layers or chains, and none of molecules, it was typically a factor of 1.4 from the measured value, and mostly too high."}, "notes": ["The crystal is taken as perfectly ordered, and any mixing of its elements on one kind of site, as in a solid solution, would usually lower the conductivity, and greatly if their masses differ widely.", "The conductivity is a mean over directions, for the perfect lattice as it is at 0 K, whether or not that survives to this temperature.", "The force constants were fitted to the forces in 142 randomly displaced supercells, with Born charges found by perturbation theory with r²SCAN.", "Across weak bonds the value is the least sure: in three layered crystals, other random supercells moved it by 11 to 24%, and the ratio of the best direction to the worst by up to 37%.", "The strongest bonds set the cubic forces' share, which says little of a loosely held atom.", "The carriers' medians are weighted by the heat that each mode carries, and that of the free path needn't be the product of the other two. These medians follow whichever modes still carry the heat, so more scattering can raise them.", "The carriers' speed along a direction is only its part that way, and the figures that name no direction are of the mean.", "Branches are counted from the lowest at each wavevector.", "The phonons' mesh has 891 wavevectors, and a listed mode's share of the heat is that of all its equivalent wavevectors together. The modes nearest Γ also stand for the longer waves that the mesh misses, so their shares, and those of the lowest frequencies, depend on the mesh. The four-phonon rates are sampled at random, so the lifetime and share of a mode that is scattered mostly that way can be far off.", "Tunnelling between branches is in the conductivity, and is left out of the shares of the heat and of the medians.", "An element's sites are numbered in the order in which the structure lists them.", "Wavevectors q are in the reciprocal axes of the conventional cell.", "The values leave out spin–orbit coupling.", "The remaining notes are on the crystal's structure and ground state.", "In our tests on compounds of Rh, Ir, Pd, Pt or Au with oxygen or a halogen, the gap in r²SCAN+rVV10 was typically 30 to 50% narrower than HSE06's, which may itself be too wide.", "With spin–orbit coupling a gap in r²SCAN+rVV10 is usually too narrow, so it needn't be nearer the real one than the gap without."], "values": {"conductivity_W_per_m_K": 1.7, "conductivity_by_axis_W_per_m_K": {"a": 2.0, "b": 1.3, "c": 1.7}, "principal_conductivities_W_per_m_K": [0.86, 2.0, 2.2], "isotopically_pure_conductivity_W_per_m_K": 1.7, "conductivity_in_100_nm_grains_W_per_m_K": 1.5, "conductivity_by_axis_within_one_100_nm_grain_W_per_m_K": {"a": 1.7, "b": 1.2, "c": 1.4}, "frequency_below_which_heat_is_carried_in_100_nm_grains_cm-1": {"50%": 43, "90%": 229}, "percent_of_heat_by_the_lowest_three_branches_in_100_nm_grains": 68, "lattice_thermal_diffusivity_mm2_per_s": 0.68, "isochoric_heat_capacity_MJ_per_m3_K": 2.45, "heat_carriers": {"median_free_path_nm": 8.3, "median_speed_km_per_s": 1.6, "median_lifetime_ps": 4.9, "percent_of_heat_capacity_that_carries_half_the_heat": 2.3}, "heat_carriers_along_the_best_direction": {"median_speed_km_per_s": 1.3, "median_lifetime_ps": 4.4, "percent_of_heat_capacity_that_carries_half_the_heat": 1.6}, "heat_carriers_along_the_worst_direction": {"median_speed_km_per_s": 0.95, "median_lifetime_ps": 5.9, "percent_of_heat_capacity_that_carries_half_the_heat": 0.79}, "frequency_below_which_heat_is_carried_cm-1": {"50%": 39, "90%": 208}, "percent_of_heat_by_frequency_cm-1": {"0 to 50": 63, "50 to 100": 17, "100 to 150": 4, "150 to 200": 5, "200 to 250": 3, "250 to 300": 0, "300 to 350": 1, "350 to 400": 0, "400 to 450": 0, "450 to 500": 2, "over 500": 4}, "percent_of_heat_by_branch": {"1": 24, "2": 27, "3": 21, "4": 4, "5": 3, "6": 1, "7 to 33": 20}, "modes_that_carry_the_most_heat": [{"branch": 3, "at": "q = (1/11, 0, −1/9)", "equivalent_wavevectors": 2, "frequency_cm-1": 23, "speed_km_per_s": 3.0, "lifetime_ps": 24, "percent_of_heat": 1.6}, {"branch": 2, "at": "q = (1/11, 0, −1/9)", "equivalent_wavevectors": 2, "frequency_cm-1": 14, "speed_km_per_s": 2.4, "lifetime_ps": 36, "percent_of_heat": 1.5}, {"branch": 2, "at": "q = (0, 0, 1/9)", "equivalent_wavevectors": 2, "frequency_cm-1": 13, "speed_km_per_s": 2.2, "lifetime_ps": 32, "percent_of_heat": 1.1}, {"branch": 3, "at": "q = (0, 1/9, 0)", "equivalent_wavevectors": 2, "frequency_cm-1": 17, "speed_km_per_s": 2.6, "lifetime_ps": 18, "percent_of_heat": 1.0}, {"branch": 3, "at": "q = (1/11, −1/9, 0)", "equivalent_wavevectors": 2, "frequency_cm-1": 20, "speed_km_per_s": 2.6, "lifetime_ps": 19, "percent_of_heat": 1.0}, {"branch": 3, "at": "q = (0, 0, 1/9)", "equivalent_wavevectors": 2, "frequency_cm-1": 18, "speed_km_per_s": 2.6, "lifetime_ps": 19, "percent_of_heat": 1.0}, {"branch": 1, "at": "q = (0, 0, 1/9)", "equivalent_wavevectors": 2, "frequency_cm-1": 12, "speed_km_per_s": 1.8, "lifetime_ps": 40, "percent_of_heat": 0.9}, {"branch": 3, "at": "q = (−1/11, 1/9, 1/9)", "equivalent_wavevectors": 2, "frequency_cm-1": 31, "speed_km_per_s": 3.2, "lifetime_ps": 13, "percent_of_heat": 0.9}], "heat_capacity_weighted_anharmonic_linewidth_percent_of_frequency": 3.6, "cubic_forces_at_classical_thermal_displacements_percent_of_harmonic": 18, "four_phonon_percent_of_heat_carrying_phonons_scattering": 23, "tunnelling_percent_of_conductivity": 13}, "structure": {"cell": {"a": 5.031, "b": 5.659, "c": 6.012, "alpha": 93.97, "beta": 107.46, "gamma": 104.01}, "sites": [["Au", "2i", 0.244, 0.6529, 0.582], ["Sn", "1a", 0, 0, 0], ["F", "2i", 0.1958, 0.7604, 0.8882], ["F", "2i", 0.2004, 0.2379, 0.8541], ["F", "2i", 0.3128, 0.5629, 0.2979], ["F", "2i", 0.3355, 0.0833, 0.3023]], "relaxed_in": "r²SCAN+rVV10", "starting_structure": "a calculated one from the Alexandria database"}, "ground_state": {"method": "r²SCAN+rVV10", "program": "dft", "energy_above_hull_meV_per_atom": 23, "magnetic_order": "none"}, "notes_on_the_results": {"notes": ["The direction of the lowest principal value lies 35° from b.", "The conductivity would be 29% higher without four-phonon scattering, and 2% lower in the relaxation-time approximation.", "Our own correction for the longest sound waves, which phono3py's mesh samples poorly, gives 8% of the conductivity.", "The grains' walls are taken to scatter every phonon. The conductivity in grains includes 0.21 W/(m K) of tunnelling, which was calculated again with the walls' scattering added to the modes' widths. The values by axis within one grain include tunnelling.", "Tunnelling isn't calculated again for the mean values without four-phonon scattering and with one isotope of each element, but is held at 0.21 W/(m K).", "By the fitted force constants, the lowest optical mode at Γ is 67 cm⁻¹, with 58% of its kinetic energy on F (24% on F1 and 21% on F2) and 42% on Au; and the lowest mode of the waves that double the cell, at q = (0, 1/2, 1/2), is 29 cm⁻¹, with 61% of its kinetic energy on Au, 20% on F and 19% on Sn. Under 40 cm⁻¹ the fit can be off by tens of cm⁻¹, and can hide a weak instability. A mode can be low because its atoms are heavy, so these shares needn't show which atom is held most loosely.", "A separate calculation of its harmonic spectrum, by frozen waves, found no imaginary mode at its own wavevectors."]}, "run_times": {"this_property": ["Drawing of randomly displaced supercells: 2 s on 4 vCPUs (AMD EPYC).", "r²SCAN+rVV10 single point, 126 runs: from 8 s (44 atoms, 2×2×2 k-mesh) to 18 s (55 atoms, 12 k-points) on 16 vCPUs (AMD EPYC), summing to 24 min.", "r²SCAN+rVV10 single point, 20 runs (33 atoms, 12 k-points): 19 to 23 s each on 4 vCPUs (AMD EPYC), summing to 7.0 min.", "r²SCAN DFPT permittivity and Born charges with their ground state (11 atoms, 96 k-points, further k-points of its own for the field's response): 29 s on 16 vCPUs (AMD EPYC).", "phono3py and FourPhonon, phonon Boltzmann transport with three-phonon scattering and randomly sampled four-phonon processes, after a fit of force constants to given forces (11 atoms, 891 three-phonon q-points): 6.2 min on 16 vCPUs (AMD EPYC).", "Together these used 8.8 vCPU-hours."]}}